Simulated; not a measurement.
{"formula": "C6H7BrN2O2", "space_group": "Fdd2", "property": "spin–orbit splittings at the band edges", "method": {"name": "r²SCAN with spin–orbit coupling", "program": "dft", "known_error": "In our tests on 11 semiconductors with no atom heavier than tellurium, r²SCAN's split-off energies were typically 5% under the measured ones (in Carrier and Wei, arXiv:cond-mat/0403409), while its gaps are usually too narrow, and its spin splittings have had only one test against measurement (Sakano et al., arXiv:1205.3005)."}, "notes": ["The bands, and so the gap, were made self-consistent with spin–orbit coupling, with no atom moved.", "Coordinates of k are in the reciprocal axes of the conventional cell.", "The remaining notes are on the crystal's structure and ground state.", "In a crystal of molecules, the gap in r²SCAN+rVV10 was typically 35 to 45% narrower than by G₀W₀ in our tests."], "values": {"r²SCAN_gap_without_the_coupling_eV": 2.25, "r²SCAN_gap_with_the_coupling_eV": 2.19, "valence_top_at": "Γ", "conduction_bottom_at": "zone-boundary point k = (0.5, 0.5, 0.5)", "valence_spin_splitting_meV": 0, "valence_spin_splitting_coefficient_α_eV_Å": "under 0.05", "conduction_spin_splitting_meV": 0, "conduction_spin_splitting_coefficient_α_eV_Å": "under 0.05"}, "structure": {"cell": {"a": 20.509, "b": 29.214, "c": 5.026}, "sites": [["C", "16b", 0.0683, 0.0389, 0], ["C", "16b", 0.0711, 0.0787, 0.1486], ["C", "16b", 0.0988, 0.2973, 0.6908], ["C", "16b", 0.1011, 0.2575, 0.5395], ["C", "16b", 0.1084, 0.0026, 0.0703], ["C", "16b", 0.1118, 0.0835, 0.3673], ["H", "16b", 0.0002, 0.1106, 0.9129], ["H", "16b", -0.0023, 0.1228, 0.2406], ["H", "16b", 0.0356, 0.0363, 0.8311], ["H", "16b", 0.056, 0.1464, 0.0471], ["H", "16b", 0.0666, 0.3, 0.8606], ["H", "16b", 0.1077, 0.4709, 0.4581], ["H", "16b", 0.1129, 0.1151, 0.4794], ["O", "16b", 0.0348, 0.2195, 0.8374], ["O", "16b", 0.0525, 0.188, 0.4553], ["N", "16b", 0.0291, 0.1173, 0.0813], ["N", "16b", 0.0598, 0.2192, 0.6154], ["Br", "16b", 0.066, 0.4075, 0.0946]], "relaxed_in": "r²SCAN+rVV10", "starting_structure": "a measured one from the Crystallography Open Database"}, "ground_state": {"method": "r²SCAN+rVV10", "program": "dft", "energy_above_hull_meV_per_atom": 369, "magnetic_order": "none"}, "notes_on_the_results": {"notes": ["Without the coupling, neither edge is a threefold level that lies clear of the other bands, so no split-off energy is given.", "Spins at the valence edge: the band's two branches lie within 1 meV of each other. Near Γ they have no splitting that is linear in k, or one with a coefficient under 0.05 eV Å. The fit gives about 0.021, which is too small to be resolved here.", "Spins at the conduction edge: the band's two branches lie within 1 meV of each other. Near the zone-boundary point k = (0.5, 0.5, 0.5) they have no splitting that is linear in k, or one with a coefficient under 0.05 eV Å.", "The remaining notes are on the crystal's structure and ground state.", "Its volume ends 5% smaller than in the measured structure from which it began. The calculation leaves out thermal and zero-point expansion."]}, "run_times": {"this_property": ["r²SCAN single point, 2 runs (72 atoms): 20 s (20 k-points) and 48 s (81 k-points) on 16 vCPUs (Intel Xeon).", "r²SCAN single point with band energies, 3 runs (72 atoms, 20 k-points): from 49 s (bands at 34 k-points) to 63 s (bands at 38 k-points) on 16 vCPUs (Intel Xeon), summing to 2.7 min.", "r²SCAN+SOC single point with band energies (72 atoms, 20 k-points, with a search for the band edges over many further k-points): 5.3 min on 16 vCPUs (Intel Xeon).", "Together these used 2.4 vCPU-hours."]}}